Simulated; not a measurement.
{"formula": "NdSBr", "space_group": "P2_1/c", "property": "lattice thermal conductivity", "of": {"temperature_K": 300}, "method": {"name": "the phonons' Boltzmann equation with three-phonon, four-phonon and isotope scattering, and wave-like tunnelling between branches, on forces from r²SCAN+rVV10", "program": "Our DFT code, phono3py 4.13 and FourPhonon 1.3, with our own scripts for the force constants", "known_error": "In our test of r²SCAN near 300 K on 44 crystals that are bonded in three dimensions, it lay typically 13% above single crystals' measured values and 50% above polycrystals', and one in ten was off by a factor of 2."}, "notes": ["The conductivity is a mean over directions, for the perfect lattice as it is at 0 K, whether or not that survives to this temperature.", "The force constants were fitted to the forces in 118 randomly displaced supercells, with Born charges found by perturbation theory in our DFT code with r²SCAN.", "The strongest bonds set the cubic forces' share, which says little of a loosely held atom.", "The carriers' medians are weighted by the heat that each mode carries, and that of the free path needn't be the product of the other two. These medians follow whichever modes still carry the heat, so more scattering can raise them.", "Branches are counted from the lowest at each wavevector.", "The phonons' mesh has 729 wavevectors, and a listed mode's share of the heat is that of all its equivalent wavevectors together. The modes nearest Γ also stand for the longer waves that the mesh misses, so their shares, and those of the lowest frequencies, depend on the mesh.", "Tunnelling between branches is in the conductivity, and is left out of the shares of the heat and of the medians.", "The 4f levels of Nd, which scatter phonons and hold heat in a real crystal, are left out.", "Wavevectors q are in the reciprocal axes of the conventional cell.", "Our tests of these vibrations against measurement had no crystal with a partly filled 4f shell in the core.", "The remaining notes are on the crystal's structure and ground state.", "Nd is calculated as trivalent, with its 4f electrons held in the core, so their moment and levels are left out. Its PAW file is pslibrary's, regenerated with an added f projector that was set by agreement with VASP.", "The gap in r²SCAN+rVV10 is usually too narrow, but the 4f levels that are left out, above all Pr's and Tb's, can really lie inside a wide gap, and make the real one narrower still."], "values": {"conductivity_W_per_m_K": 2.0, "conductivity_by_axis_W_per_m_K": {"a": 1.5, "b": 2.4, "c": 2.1}, "isotopically_pure_conductivity_W_per_m_K": 2.1, "conductivity_in_100_nm_grains_W_per_m_K": 1.6, "conductivity_by_axis_within_one_100_nm_grain_W_per_m_K": {"a": 1.1, "b": 1.9, "c": 1.8}, "frequency_below_which_heat_is_carried_in_100_nm_grains_cm-1": {"50%": 65, "90%": 251}, "percent_of_heat_by_the_lowest_three_branches_in_100_nm_grains": 44, "lattice_thermal_diffusivity_mm2_per_s": 1.5, "isochoric_heat_capacity_MJ_per_m3_K": 1.4, "heat_carriers": {"median_free_path_nm": 11, "median_speed_km_per_s": 1.7, "median_lifetime_ps": 7.0, "percent_of_heat_capacity_that_carries_half_the_heat": 2.4}, "frequency_below_which_heat_is_carried_cm-1": {"50%": 41, "90%": 237}, "percent_of_heat_by_frequency_cm-1": {"0 to 50": 55, "50 to 100": 21, "100 to 150": 9, "150 to 200": 1, "200 to 250": 6, "250 to 300": 6, "over 300": 2}, "percent_of_heat_by_branch": {"1": 21, "2": 21, "3": 14, "4": 2, "5": 2, "6": 2, "7 to 36": 38}, "modes_that_carry_the_most_heat": [{"branch": 3, "at": "q = (1/9, 0, 0)", "equivalent_wavevectors": 2, "frequency_cm-1": 19, "speed_km_per_s": 3.5, "lifetime_ps": 66, "percent_of_heat": 2.7}, {"branch": 3, "at": "q = (0, 1/9, 0)", "equivalent_wavevectors": 2, "frequency_cm-1": 24, "speed_km_per_s": 4.3, "lifetime_ps": 41, "percent_of_heat": 2.5}, {"branch": 2, "at": "q = (1/9, 1/9, 0)", "equivalent_wavevectors": 4, "frequency_cm-1": 16, "speed_km_per_s": 2.1, "lifetime_ps": 80, "percent_of_heat": 2.0}, {"branch": 2, "at": "q = (0, 1/9, 1/9)", "equivalent_wavevectors": 4, "frequency_cm-1": 18, "speed_km_per_s": 2.3, "lifetime_ps": 55, "percent_of_heat": 1.6}, {"branch": 2, "at": "q = (0, 0, 1/9)", "equivalent_wavevectors": 2, "frequency_cm-1": 12, "speed_km_per_s": 2.2, "lifetime_ps": 93, "percent_of_heat": 1.5}, {"branch": 1, "at": "q = (0, 1/9, 0)", "equivalent_wavevectors": 2, "frequency_cm-1": 12, "speed_km_per_s": 2.2, "lifetime_ps": 94, "percent_of_heat": 1.5}, {"branch": 3, "at": "q = (0, 1/9, 1/9)", "equivalent_wavevectors": 4, "frequency_cm-1": 29, "speed_km_per_s": 3.5, "lifetime_ps": 18, "percent_of_heat": 1.2}, {"branch": 1, "at": "q = (0, 0, 1/9)", "equivalent_wavevectors": 2, "frequency_cm-1": 9, "speed_km_per_s": 2.0, "lifetime_ps": 90, "percent_of_heat": 1.2}], "heat_capacity_weighted_anharmonic_linewidth_percent_of_frequency": 2.1, "cubic_forces_at_classical_thermal_displacements_percent_of_harmonic": 18, "four_phonon_percent_of_heat_carrying_phonons_scattering": 8, "tunnelling_percent_of_conductivity": 7}, "structure": {"cell": {"a": 6.948, "b": 7.085, "c": 6.921, "beta": 99.15}, "sites": [["Nd", "4e", 0.1824, 0.036, 0.289], ["S", "4e", 0.0553, 0.7402, 0.5076], ["Br", "4e", 0.4137, 0.1126, 0.7154]], "relaxed_in": "r²SCAN+rVV10", "starting_structure": "a measured one from the Crystallography Open Database"}, "ground_state": {"method": "r²SCAN+rVV10", "program": "our DFT code", "energy_above_hull_meV_per_atom": 0, "magnetic_order_without_4f_moments": "none"}, "notes_on_the_results": {"notes": ["The conductivity would be 9% higher without four-phonon scattering, and unchanged in the relaxation-time approximation.", "Our own correction for the longest sound waves, which phono3py's mesh samples poorly, gives 10% of the conductivity.", "The grains' walls are taken to scatter every phonon. The conductivity in grains includes 0.15 W/(m K) of tunnelling, which was calculated again with the walls' scattering added to the modes' widths. The values by axis within one grain include tunnelling.", "Tunnelling isn't calculated again for the mean values without four-phonon scattering and with one isotope of each element, but is held at 0.15 W/(m K).", "By the fitted force constants, the lowest optical mode at Γ is 46 cm⁻¹, with 95% of its kinetic energy on Br; and the lowest mode of the waves that double the cell, at q = (1/2, 0, 0), is 29 cm⁻¹, moving the atoms mostly along c, with 76% of its kinetic energy on Nd and 17% on S. Under 40 cm⁻¹ the fit can be off by tens of cm⁻¹, and can hide a weak instability. A mode can be low because its atoms are heavy, so these shares needn't show which atom is held most loosely.", "A separate calculation of its harmonic spectrum, by frozen waves, found no imaginary mode at its own wavevectors."]}, "run_times": {"this_property": ["Drawing of randomly displaced supercells: 2 s on 4 vCPUs (AMD EPYC).", "Our DFT code, r²SCAN+rVV10 single point, 96 runs: from 9 s (48 atoms, 4 k-points) to 30 s (60 atoms, 2×2×2 k-mesh) on 16 vCPUs (AMD EPYC), summing to 21 min.", "Our DFT code, r²SCAN+rVV10 single point, 26 runs: from 18 s to 24 s (both of those: 36 atoms, 4 k-points) on 4 vCPUs (AMD EPYC), summing to 9.3 min.", "Our DFT code, r²SCAN DFPT permittivity and Born charges with their ground state (12 atoms, 48 k-points, 4×4×4 k-mesh for the field's response in a reduced basis, 240-point k-mesh for the sum of the electric susceptibility): 5.0 min on 4 vCPUs (Intel Xeon 6975P-C).", "phono3py and FourPhonon, phonon Boltzmann transport with three-phonon scattering and randomly sampled four-phonon processes, after a fit of force constants to given forces (12 atoms, 729 three-phonon q-points): 6.7 min on 16 vCPUs (AMD EPYC).", "Together these used 8.4 vCPU-hours."]}}